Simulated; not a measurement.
{"formula": "Sc4Co3Ir", "space_group": "Pmmm", "property": "electric field gradients and quadrupole couplings", "method": {"name": "r²SCAN", "program": "dft", "known_error": "These runs use the DFT code's usual PAW data, as the ground state did."}, "notes": ["The gradients are for atoms at rest. Vzz is the tensor's principal value of largest size. A coupling is the size of eQVzz/h, for the isotope's tabulated quadrupole moment Q (Stone, IAEA, INDC(NDS)-0833, 2021). A site's number counts its element's sites in the structure's order.", "Spin–orbit coupling is left out, which can move the gradients at and beside Ir. In our tests it moved some heavy elements' by next to nothing, and Bi's in Bi₂Se₃ by over half.", "The gradients are those of the magnetic state, whose order, uneven filling of the orbitals or slight distortion can give a site a gradient or an asymmetry that the structure's symmetry forbids. Where it makes a site's atoms differ, the largest is given. An NQR line leaves out the hyperfine field of that order, which would split it.", "The remaining notes are on the crystal's structure and ground state.", "r²SCAN puts the magnetic metals Cr, Fe and Co too low in energy beside many of their compounds, so one that has been made can seem unstable, most of all where that element is among its competing phases.", "r²SCAN can give a metal moments that are too large, or that the real one lacks, and can choose the wrong order."], "caution": "Some of these results are doubtful; see the notes after them.", "structure": {"cell": {"a": 3.169, "b": 4.47, "c": 8.941}, "sites": [["Sc", "1a", 0, 0, 0], ["Sc", "1c", 0, 0, 0.5], ["Sc", "2r", 0, 0.5, 0.2462], ["Co", "1f", 0.5, 0.5, 0], ["Co", "2s", 0.5, 0, 0.2487], ["Ir", "1h", 0.5, 0.5, 0.5]], "relaxed_in": "r²SCAN", "starting_structure": "a calculated one from the Alexandria database"}, "values": {"sites": {"Sc1": {"Vzz_1e21_V_per_m2": 1.26, "asymmetry": 0.11, "isotope": "45Sc", "quadrupole_coupling_size_MHz": 6.72, "highest_NQR_line_MHz": 1.44}, "Sc2": {"Vzz_1e21_V_per_m2": 2.37, "asymmetry": 1.0, "isotope": "45Sc", "quadrupole_coupling_size_MHz": 12.6, "highest_NQR_line_MHz": 2.41}, "Sc3": {"Vzz_1e21_V_per_m2": 1.49, "asymmetry": 0.59, "isotope": "45Sc", "quadrupole_coupling_size_MHz": 7.9, "highest_NQR_line_MHz": 1.63}, "Co1": {"Vzz_1e21_V_per_m2": -0.59, "asymmetry": 0.42, "isotope": "59Co", "quadrupole_coupling_size_MHz": 6.0, "highest_NQR_line_MHz": 1.26}, "Co2": {"Vzz_1e21_V_per_m2": -0.9, "asymmetry": 0.67, "isotope": "59Co", "quadrupole_coupling_size_MHz": 9.12, "highest_NQR_line_MHz": 1.86}, "Ir": {"Vzz_1e21_V_per_m2": -7.19, "asymmetry": 0.2, "Vzz_axis": "at 63° to its shortest bond (to Sc)", "isotope": "191Ir", "quadrupole_coupling_size_MHz": 142, "highest_NQR_line_MHz": 71.4}}}, "ground_state": {"method": "r²SCAN", "program": "dft", "energy_above_hull_meV_per_atom": 12, "magnetic_order": "antiferromagnetic", "kind_of_order_is_decided_in_this_method": false}, "notes_on_the_results": {"notes": ["At Ir, a coarser mesh of k-points changes the gradient by 8%.", "By Löwdin's projections in the DFT code, Ir's d orbitals hold 8.14 electrons, and dxy + dx²−y² − (dxz + dyz)/2 − dz² is −0.02, with z along the axis of Vzz. These counts move charge from anions to cations, so they compare only between sites with like neighbours, and to about 0.03 electron. A positive imbalance makes Vzz more positive, but uneven p orbitals, which aren't counted, often outweigh it.", "The gradient at Ir is less sure than the known error says.", "At Sc1, Sc2, Sc3, Co1 and Co2, a coarser mesh of k-points may change the gradient by up to a quarter, or by 0.04 × 10²¹ V/m² where it is small.", "Where the asymmetry is near 1, Vzz's sign and axis say little.", "The remaining notes are on the crystal's structure and ground state.", "In its magnetic order, a distortion strains the crystal by up to 1.0% and shifts atoms by up to 0.02 Å, which is averaged out in the structure that is given."]}, "run_times": {"this_property": ["r²SCAN single point with electric field gradients (16 atoms, 700 k-points, spin-polarised): 2.6 min on 16 vCPUs (Intel Xeon).", "r²SCAN single point with electric field gradients on a coarser k-mesh as a check (16 atoms, 352 k-points, spin-polarised): 67 s on 16 vCPUs (Intel Xeon).", "r²SCAN single point (16 atoms, 400 k-points, spin-polarised): 79 s on 16 vCPUs (AMD EPYC).", "Together these used 80 vCPU-minutes."]}}